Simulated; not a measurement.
{"formula": "Li2ZnSiO4", "space_group": "P2_1/c", "property": "phonon spectrum", "method": {"name": "harmonic phonons by finite displacements in r²SCAN", "program": "The DFT code for the forces and phonopy 4.13 for the interpolation, with our own scripts for the force constants and sums", "known_error": "In our tests of r²SCAN on insulators without moments, the highest optical frequency at Γ, without any longitudinal shift, was typically 1.3% from the measured one (91 crystals) and the entropy at 298 K 1.2% (62), with nine in ten within about 6 and 4%, but one soft polar mode was 30% too low."}, "notes": ["The force constants are from frozen waves at 8 distinct wavevectors, on a superlattice that is at least 10 Å across.", "The LO–TO splitting is from Born charges and ε∞ found by perturbation theory with r²SCAN.", "The optical frequencies at Γ are without the shift of the longitudinal modes.", "The sums over the modes are given whether or not the crystal survives to each temperature, and leave out anharmonicity and thermal expansion.", "An instability between the calculated wavevectors could be missed, as could a weak one to a uniform strain.", "The Debye temperature is that of a Debye spectrum with the same mean frequency, and can lie far from the usual one, which rests on the sound waves.", "The dispersion's lines are in the reciprocal axes of the conventional cell, and run from Γ up to the wave that doubles the primitive cell. A point with * is interpolated, which is least sure for the lowest branches, and can make a real mode imaginary. At ζ = 0 the longitudinal modes have their shift for that direction. Only the lowest and the highest modes are listed, and … stands for the rest.", "Wavevectors q are in the reciprocal axes of the conventional cell.", "The remaining notes are on the crystal's structure and ground state.", "A real form can lie above another if it is made at high pressure or temperature. DFT can also misrank two forms, as r²SCAN puts rutile above anatase, and hcp Co above bcc.", "The gap in r²SCAN is typically 20 to 30% too narrow, by our tests."], "caution": "The crystal's structure or ground state is in some doubt; see the notes after the results.", "structure": {"cell": {"a": 5.023, "b": 10.603, "c": 7.97, "beta": 128.45}, "sites": [["Li", "4e", 0.0388, 0.0761, 0.2405], ["Li", "4e", 0.1843, 0.1634, 0.9944], ["Zn", "4e", 0.3099, 0.665, 0.0003], ["Si", "4e", 0.4345, 0.0874, 0.7471], ["O", "4e", 0.1075, 0.0893, 0.7466], ["O", "4e", 0.2443, 0.6604, 0.5388], ["O", "4e", 0.3252, 0.16, 0.5309], ["O", "4e", 0.4489, 0.0574, 0.2453]], "relaxed_in": "r²SCAN", "starting_structure": "a calculated one from the Materials Project"}, "values": {"has_imaginary_modes": false, "highest_frequency_cm-1": 1029, "optical_frequencies_at_gamma_cm-1": [90, 98, 102, 102, 113, 127, 137, 160, 163, 171, 174, 178, 181, 192, 206, 206, 224, 224, 232, 235, 246, 257, 258, 269, 279, 300, 306, 307, 310, 331, 334, 346, 347, 360, 368, 368, 379, 381, 383, 388, 394, 404, 413, 421, 422, 426, 426, 435, 452, 452, 453, 461, 465, 470, 476, 480, 483, 483, 484, 489, 500, 504, 506, 526, 537, 540, 541, 546, 548, 551, 553, 554, 578, 595, 596, 619, 632, 838, 839, 845, 849, 881, 882, 884, 885, 896, 901, 906, 911, 914, 934, 945, 1025], "highest_longitudinal_frequency_at_gamma_cm-1": 1029, "frequencies_at_zone_boundary_cm-1": {"q = (0, 1/2, 0)": [56, 56, 58, 58, 99, 99, 119, 119, 139, 139, 148, 148, 170, 170, 188, 188, 191, 191, 213, 213, 229, 229, 240, 240, 254, 254, 272, 272, 304, 304, 307, 307, 330, 330, 351, 351, 369, 369, 377, 377, 383, 383, 388, 388, 411, 411, 419, 419, 433, 433, 449, 449, 456, 456, 464, 464, 470, 470, 482, 482, 488, 488, 496, 496, 506, 506, 534, 534, 540, 540, 550, 550, 555, 555, 578, 578, 607, 607, 628, 628, 838, 838, 848, 848, 882, 882, 884, 884, 898, 898, 910, 910, 931, 931, 1027, 1027], "q = (0, 1/2, 1/2)": [88, 88, 93, 93, 103, 103, 117, 117, 159, 159, 163, 163, 176, 176, 180, 180, 207, 207, 225, 225, 240, 240, 247, 247, 247, 247, 282, 282, 296, 296, 300, 300, 335, 335, 354, 354, 362, 362, 374, 374, 378, 378, 386, 386, 401, 401, 419, 419, 420, 420, 441, 441, 451, 451, 458, 458, 478, 478, 484, 484, 490, 490, 491, 491, 516, 516, 519, 519, 542, 542, 551, 551, 566, 566, 570, 570, 620, 620, 623, 623, 844, 844, 846, 846, 881, 881, 884, 884, 899, 899, 908, 908, 972, 972, 981, 981], "q = (0, 0, 1/2)": [95, 95, 98, 98, 112, 112, 120, 120, 147, 147, 155, 155, 168, 168, 202, 202, 208, 208, 215, 215, 227, 227, 245, 245, 260, 260, 281, 281, 293, 293, 301, 301, 337, 337, 353, 353, 363, 363, 370, 370, 384, 384, 389, 389, 397, 397, 419, 419, 422, 422, 442, 442, 449, 449, 464, 464, 476, 476, 484, 484, 486, 486, 493, 493, 515, 515, 528, 528, 535, 535, 547, 547, 563, 563, 575, 575, 623, 623, 623, 623, 843, 843, 847, 847, 882, 882, 888, 888, 892, 892, 915, 915, 964, 964, 985, 985], "q = (1/2, 0, 0)": [99, 99, 100, 112, 121, 123, 125, 141, 141, 153, 158, 168, 171, 173, 175, 194, 196, 204, 212, 213, 217, 224, 232, 249, 250, 259, 268, 272, 285, 294, 298, 300, 324, 324, 336, 345, 353, 360, 377, 378, 388, 400, 401, 403, 405, 412, 418, 419, 438, 441, 443, 444, 455, 459, 462, 463, 466, 466, 471, 475, 481, 502, 507, 513, 516, 516, 523, 528, 542, 543, 545, 562, 566, 576, 577, 579, 598, 600, 612, 637, 848, 849, 852, 853, 886, 893, 893, 897, 912, 916, 920, 943, 944, 949, 955, 979], "q = (1/2, 0, 1/2)": [100, 100, 109, 109, 113, 113, 127, 127, 132, 132, 160, 160, 172, 172, 175, 175, 189, 189, 194, 194, 213, 213, 238, 238, 240, 240, 275, 275, 302, 302, 309, 309, 320, 320, 346, 346, 362, 362, 366, 366, 387, 387, 398, 398, 400, 400, 431, 431, 439, 439, 449, 449, 455, 455, 460, 460, 472, 472, 478, 478, 501, 501, 516, 516, 519, 519, 533, 533, 545, 545, 555, 555, 564, 564, 581, 581, 602, 602, 610, 610, 847, 847, 853, 853, 894, 894, 897, 897, 901, 901, 915, 915, 956, 956, 980, 980], "q = (1/2, 1/2, 0)": [101, 101, 114, 114, 121, 121, 124, 124, 149, 149, 163, 163, 171, 171, 188, 188, 192, 192, 208, 208, 222, 222, 239, 239, 257, 257, 275, 275, 288, 288, 306, 306, 326, 326, 336, 336, 360, 360, 373, 373, 391, 391, 404, 404, 414, 414, 420, 420, 430, 430, 444, 444, 456, 456, 463, 463, 467, 467, 474, 474, 494, 494, 506, 506, 519, 519, 535, 535, 537, 537, 550, 550, 574, 574, 579, 579, 596, 596, 625, 625, 848, 848, 853, 853, 890, 890, 895, 895, 911, 911, 935, 935, 947, 947, 967, 967], "q = (1/2, 1/2, 1/2)": [110, 110, 110, 110, 117, 117, 127, 127, 139, 139, 147, 147, 169, 169, 184, 184, 189, 189, 195, 195, 210, 210, 235, 235, 242, 242, 269, 269, 296, 296, 310, 310, 314, 314, 346, 346, 363, 363, 367, 367, 396, 396, 397, 397, 403, 403, 435, 435, 440, 440, 446, 446, 455, 455, 461, 461, 468, 468, 472, 472, 508, 508, 514, 514, 519, 519, 538, 538, 546, 546, 548, 548, 566, 566, 580, 580, 602, 602, 609, 609, 849, 849, 851, 851, 895, 895, 895, 895, 902, 902, 914, 914, 960, 960, 978, 978]}, "dispersion_cm-1": {"(ζ, 0, 0)": {"ζ = 0": [0, 0, 0, 90, 98, 102, 103, 113, 127, 137, 160, 163, 171, 174, 178, 182, 192, "…", 914, 934, 945, 983, 1026], "ζ = 1/4*": [67, 75, 108, 109, 114, 116, 119, 134, 139, 141, 158, 164, 165, 170, 184, "…", 916, 944, 964, 969, 996], "ζ = 1/2": [99, 99, 100, 112, 121, 123, 125, 141, 141, 153, 158, 168, 171, 173, 175, "…", 943, 944, 949, 955, 979]}, "(0, ζ, 0)": {"ζ = 0": [0, 0, 0, 90, 98, 103, 103, 113, 127, 137, 160, 163, 171, 174, 178, 181, 192, "…", 914, 928, 934, 1025, 1029], "ζ = 1/4*": [29, 30, 55, 81, 84, 103, 105, 125, 133, 136, 158, 165, 165, 169, 176, "…", 913, 928, 933, 1025, 1029], "ζ = 1/2": [56, 56, 58, 58, 99, 99, 119, 119, 139, 139, 148, 148, 170, 170, 188, 188, 191, 191, 213, 213, 229, 229, 240, 240, 254, 254, 272, 272, 304, 304, "…", 884, 884, 898, 898, 910, 910, 931, 931, 1027, 1027]}, "(0, 0, ζ)": {"ζ = 0": [0, 0, 0, 90, 98, 102, 103, 113, 127, 137, 160, 163, 174, 174, 178, 184, 192, "…", 914, 934, 945, 981, 1025], "ζ = 1/4*": [51, 54, 83, 93, 105, 107, 118, 118, 133, 145, 154, 162, 166, 182, 193, "…", 919, 947, 958, 976, 1011], "ζ = 1/2": [95, 95, 98, 98, 112, 112, 120, 120, 147, 147, 155, 155, 168, 168, 202, 202, 208, 208, 215, 215, 227, 227, 245, 245, 260, 260, 281, 281, 293, 293, "…", 888, 888, 892, 892, 915, 915, 964, 964, 985, 985]}}, "density_of_states": {"bin_width_cm-1": 100, "percent_of_modes": [3, 16, 12, 14, 19, 15, 3, 0, 9, 7, 0]}, "mean_frequency_cm-1": 449, "mean_frequency_by_element_cm-1": {"Li": 422, "Zn": 190, "Si": 584, "O": 494}, "debye_temperature_of_the_mean_frequency_K": 862, "widest_gap_cm-1": 201, "branch_groups": [{"branches": 80, "range_cm-1": [0, 637], "kinetic_energy_percent": {"O": 47, "Li": 30, "Zn": 15}}, {"branches": 4, "range_cm-1": [838, 855], "kinetic_energy_percent": {"O": 95}}, {"branches": 12, "range_cm-1": [880, 1029], "kinetic_energy_percent": {"O": 57, "Si": 42}}], "zero_point_energy_meV_per_atom": 83.6, "vibrational_free_energy_meV_per_atom": {"50 K": 83, "100 K": 83, "200 K": 76, "298 K": 64, "600 K": -6, "1000 K": -153}, "vibrational_entropy_J_per_K_mol_atoms": {"50 K": 0.7, "100 K": 3.0, "200 K": 9.1, "298 K": 15.1, "600 K": 29.0, "1000 K": 40.8}, "isochoric_heat_capacity_J_per_K_mol_atoms": {"50 K": 1.7, "100 K": 5.5, "200 K": 12.6, "298 K": 17.0, "600 K": 22.2, "1000 K": 23.9}, "isochoric_specific_heat_at_298_K_J_per_g_K": 0.793, "mean_on_site_force_constant_N_per_m": {"Li": 78, "Zn": 196, "Si": 731, "O": 291}, "rms_displacement_along_one_axis_at_298_K_Å": {"Li": 0.105, "Zn": 0.082, "Si": 0.067, "O": 0.084}, "rms_displacement_along_one_axis_at_0_K_Å": {"Li": 0.08, "Zn": 0.042, "Si": 0.041, "O": 0.055}, "rms_displacement_by_axis_at_298_K_Å": {"Li": {"a": 0.112, "b": 0.102, "c": 0.106}, "Zn": {"a": 0.085, "b": 0.078, "c": 0.089}, "Si": {"a": 0.066, "b": 0.066, "c": 0.07}, "O": {"a": 0.086, "b": 0.082, "c": 0.086}}}, "ground_state": {"method": "r²SCAN", "program": "dft", "energy_above_hull_meV_per_atom": 6, "magnetic_order": "none"}, "notes_on_the_results": {"notes": ["The zone's boundary is listed only where a wave doubles the cell. The softest mode there has 43% of its kinetic energy on Zn, 35% on O and 15% on Si, and moves the atoms mostly along c.", "The remaining notes are on the crystal's structure and ground state.", "The crystal lies 6 meV per atom above another structure of this formula, one from OQMD in space group Pc."]}, "run_times": {"this_property": ["r²SCAN single point (32 atoms, 32 k-points): 31 s on 4 vCPUs (Intel Xeon).", "r²SCAN single point, 216 runs: from 5 s (32 atoms, 32 k-points) to 31 s (64 atoms, 16 k-points) on 16 vCPUs, summing to 43 min.", "r²SCAN DFPT permittivity and Born charges with their ground state (32 atoms, 36 k-points, further k-points of its own for the field's response): 14 s on 16 vCPUs (AMD EPYC).", "phonopy, phonon spectrum and thermal properties from given force constants (32 atoms): 10 s on 4 vCPUs (AMD EPYC).", "phonopy, phonon density of states from given force constants (32 atoms): 5 s on 4 vCPUs (AMD EPYC).", "phonopy, phonon dispersion from given force constants (32 atoms): 2 s on 4 vCPUs (AMD EPYC).", "Together these used 12 vCPU-hours."]}}